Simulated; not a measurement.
{"formula": "CuTiO3", "space_group": "P-1", "property": "magnetic ground state among collinear orders", "method": {"name": "r²SCAN", "program": "dft", "known_error": "On insulators without a U in our tests, it told rightly whether a magnet has a net moment or is an antiferromagnet in 124 of 135, missed measured ordered moments by 0.4 μB on average, and gave an order to 9 of 22 that really have none. Its competing phases and elements may have used one too. Put on one zero, their energies agreed within 0.13 meV per atom in nine of ten, but about one magnetic run in fifty ended in another state."}, "notes": ["The moments are spins alone, and a site's is that within a sphere whose radius is about 0.4 of its atom's shortest bond.", "A label such as O1 counts that element's sites, in the structure's order."], "caution": "Some of these results are doubtful; see the notes after them.", "structure": {"cell": {"a": 4.893, "b": 5.1, "c": 5.256, "alpha": 65.58, "beta": 88.07, "gamma": 63.66}, "sites": [["Cu", "2i", 0.1475, 0.2056, 0.4499], ["Ti", "2i", 0.3532, 0.791, 0.0546], ["O", "2i", 0.0454, 0.0026, 0.2476], ["O", "2i", 0.3128, 0.2398, 0.7609], ["O", "2i", 0.3889, 0.3765, 0.2067]], "relaxed_in": "r²SCAN", "starting_structure": "a calculated one from the Alexandria database"}, "values": {"magnetic_order": "antiferromagnetic", "kind_of_order_is_decided_in_this_method": true, "net_moment_μB_per_formula_unit": 0.0, "site_moments_μB": {"Cu": [0.66, -0.66], "O1": [0.13, -0.13], "O2": [0.07, -0.07], "O3": [0.05, -0.05]}, "list_of_orders": [{"order": "the ground state's order (spins opposed in none of the Cu–Cu pairs at 2.91 Å, all at 2.96 Å, all at 3.07 Å and none at 4.27 Å)", "energy_meV_per_magnetic_atom": -10.2}, {"order": "spins opposed in none of the Cu–Cu pairs at 2.91 Å, all at 2.96 Å, none at 3.07 Å and all at 4.27 Å", "energy_meV_per_magnetic_atom": -10.0}, {"order": "spins opposed in all of the Cu–Cu pairs at 2.91 Å, none at 2.96 Å, none at 3.07 Å and none at 4.27 Å", "energy_meV_per_magnetic_atom": -8.8}, {"order": "spins opposed in all of the Cu–Cu pairs at 2.91 Å, all at 2.96 Å, all at 3.07 Å and all at 4.27 Å", "energy_meV_per_magnetic_atom": -8.5}, {"order": "parallel spins", "energy_meV_per_magnetic_atom": 0}]}, "ground_state": {"method": "r²SCAN", "program": "dft", "energy_above_hull_meV_per_atom": 50}, "notes_on_the_results": {"notes": ["By their coarse meshes of k-points, the list's energies can be several meV off.", "Spins are parallel out to 2.91 Å, and opposed in all of the Cu–Cu pairs at 2.96 Å and in all at 3.06 Å. The spins form alternating (−1 1 1) layers, 2.6 Å apart.", "This is the lowest state found from 17 collinear starts. The list's distances and energies, per Cu, are from rougher runs with fewer k-points, on the structure relaxed from parallel spins. With the two compared states relaxed and with the full k-points, this state lies 10.5 meV per Cu below parallel spins. The list leaves out further states, from −7.5 up.", "Without a U, the gap in r²SCAN of a compound with moments on an open d shell can be several times too narrow."]}}